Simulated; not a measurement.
{"series": "A molecule breaks one of a surface atom's bonds (the etchant: HF; the surface: α-cristobalite SiO₂(101) with 4.9 Si–CH₃ per nm²; the site: 1; the bond: to CH₃; the atom's end groups: (CH₃); the atom's bonds to the solid: 3)", "what_changes": "the proton's relay", "about": "These values are gathered from the members' own records, and the series may have further members that aren't given here. A pair of members is compared in the methods that have both. The methods disagree on it if two put it in opposite orders, each by more than any stated margin, and it's otherwise too close to tell if one is within that margin. Signs are counted likewise. A percentage is null where the mean size is within the margin. Agreement between methods doesn't show that they're right.", "quantities": [{"quantity": "the barrier from the lowest earlier minimum on the surface to the saddle, in eV", "methods_and_checks": ["Plane-wave PAW DFT on slabs in VASP 6.6.1, with no zero-point terms. A learned potential proposed the structures, r²SCAN+rVV10 converged them, and any other method is a single point on those. Where 17 saddles from the same search were set against experiments, mostly for small molecules on silicon and metals, r²SCAN+rVV10's energy from the gas was off by 0.38 eV on average (70% of their mean size), and too low in 16. Against seven measured activation energies of eliminations from silanes, halodisilanes and germanes in the gas, r²SCAN+rVV10 with zero-point terms was off by 0.18 eV on average (8%), and missed our mark on the changes between like reactions (0.28 eV off, or about 100% of their mean size). On those molecules ωB97M-V (7%) and CCSD(T) (5%) met our marks. The highest step of one atom's removal didn't predict the measured activation energies of eight whole etches of Si and SiO₂, and missed our mark. Three of those, all by halogens or their atoms, had a stage for which no path to a stable product was found, and the other five were off by 0.8 eV on average (about 80%). These checks, and any counts of repeated searches, are from calculations in our DFT code, another code. The quickest 26 of 28 steps that were searched afresh in both codes had the same sort of outcome, though in one a search found only a part of the path. Their r²SCAN+rVV10 barriers and other energies differed by a mean 0.018 eV (under 2%), and by at most 0.05 eV but for two reaction energies (0.13 and 0.28 eV), whose searches probably found different products. The other 2 weren't compared. RPBE has no dispersion term, so can put a state that dispersion binds, as it does a large adsorbed molecule, far too high. The methods' agreement is therefore also counted without it. A value “on a cluster” is a hybrid's on the slab, corrected to the named method on a cluster that is cut from it, and so isn't independent of that hybrid's."], "members": [{"member": "HF", "r²SCAN+rVV10": 2.18, "CCSD(T) on a cluster": 2.58, "HSE06-D3(BJ)": 2.37, "rev-vdW-DF2": 2.17, "RPBE": 2.41, "ωB97M-V on a cluster": 2.38}, {"member": "H₂O", "r²SCAN+rVV10": 1.94, "CCSD(T) on a cluster": 2.31, "HSE06-D3(BJ)": 2.18, "rev-vdW-DF2": 1.99, "RPBE": 2.42, "ωB97M-V on a cluster": 2.17}, {"member": "NH₃", "r²SCAN+rVV10": 1.53, "CCSD(T) on a cluster": 1.75, "HSE06-D3(BJ)": 1.71, "rev-vdW-DF2": 1.54, "RPBE": 1.76, "ωB97M-V on a cluster": 1.67}], "agreement": {"margin": 0.03, "all methods but CCSD(T) on a cluster and RPBE and ωB97M-V on a cluster": {"on_each_member's_sign": {"agree": 3, "disagree": 0}, "on_each_pair's_order": {"agree": 3, "disagree": 0}}, "all methods": {"on_each_member's_sign": {"agree": 3, "disagree": 0}, "on_each_pair's_order": {"agree": 2, "disagree": 0, "too_close_to_tell": 1}}, "HSE06-D3(BJ) against r²SCAN+rVV10": {"on_each_member's_sign": {"agree": 3, "disagree": 0}, "on_each_pair's_order": {"agree": 3, "disagree": 0}, "mean_difference": 0.203, "mean_absolute_difference_as_percent_of_the_mean_size": 10.8, "mean_absolute_difference_in_changes_between_members_as_percent_of_their_mean_size": 9.2}, "rev-vdW-DF2 against r²SCAN+rVV10": {"on_each_member's_sign": {"agree": 3, "disagree": 0}, "on_each_pair's_order": {"agree": 3, "disagree": 0}, "mean_difference": 0.0167, "mean_absolute_difference_as_percent_of_the_mean_size": 1.2, "mean_absolute_difference_in_changes_between_members_as_percent_of_their_mean_size": 9.2}, "CCSD(T) on a cluster against r²SCAN+rVV10": {"on_each_member's_sign": {"agree": 3, "disagree": 0}, "on_each_pair's_order": {"agree": 3, "disagree": 0}, "mean_difference": 0.33, "mean_absolute_difference_as_percent_of_the_mean_size": 17.5, "mean_absolute_difference_in_changes_between_members_as_percent_of_their_mean_size": 27.7}, "RPBE against r²SCAN+rVV10": {"on_each_member's_sign": {"agree": 3, "disagree": 0}, "on_each_pair's_order": {"agree": 2, "disagree": 0, "too_close_to_tell": 1}, "mean_difference": 0.313, "mean_absolute_difference_as_percent_of_the_mean_size": 16.6, "mean_absolute_difference_in_changes_between_members_as_percent_of_their_mean_size": 38.5}, "ωB97M-V on a cluster against r²SCAN+rVV10": {"on_each_member's_sign": {"agree": 3, "disagree": 0}, "on_each_pair's_order": {"agree": 3, "disagree": 0}, "mean_difference": 0.19, "mean_absolute_difference_as_percent_of_the_mean_size": 10.1, "mean_absolute_difference_in_changes_between_members_as_percent_of_their_mean_size": 13.8}}}, {"quantity": "the largest rise on the whole way from the reactants to the products, any desorption included, in eV", "methods_and_checks": ["Plane-wave PAW DFT on slabs in VASP 6.6.1, with no zero-point terms. A learned potential proposed the structures, r²SCAN+rVV10 converged them, and any other method is a single point on those. Where 17 saddles from the same search were set against experiments, mostly for small molecules on silicon and metals, r²SCAN+rVV10's energy from the gas was off by 0.38 eV on average (70% of their mean size), and too low in 16. Against seven measured activation energies of eliminations from silanes, halodisilanes and germanes in the gas, r²SCAN+rVV10 with zero-point terms was off by 0.18 eV on average (8%), and missed our mark on the changes between like reactions (0.28 eV off, or about 100% of their mean size). On those molecules ωB97M-V (7%) and CCSD(T) (5%) met our marks. The highest step of one atom's removal didn't predict the measured activation energies of eight whole etches of Si and SiO₂, and missed our mark. Three of those, all by halogens or their atoms, had a stage for which no path to a stable product was found, and the other five were off by 0.8 eV on average (about 80%). These checks, and any counts of repeated searches, are from calculations in our DFT code, another code. The quickest 26 of 28 steps that were searched afresh in both codes had the same sort of outcome, though in one a search found only a part of the path. Their r²SCAN+rVV10 barriers and other energies differed by a mean 0.018 eV (under 2%), and by at most 0.05 eV but for two reaction energies (0.13 and 0.28 eV), whose searches probably found different products. The other 2 weren't compared. RPBE has no dispersion term, so can put a state that dispersion binds, as it does a large adsorbed molecule, far too high. The methods' agreement is therefore also counted without it. A value “on a cluster” is a hybrid's on the slab, corrected to the named method on a cluster that is cut from it, and so isn't independent of that hybrid's."], "members": [{"member": "HF", "r²SCAN+rVV10": 2.18, "CCSD(T) on a cluster": 2.58, "HSE06-D3(BJ)": 2.37, "rev-vdW-DF2": 2.17, "RPBE": 2.41, "ωB97M-V on a cluster": 2.38}, {"member": "H₂O", "r²SCAN+rVV10": 1.94, "CCSD(T) on a cluster": 2.31, "HSE06-D3(BJ)": 2.18, "rev-vdW-DF2": 1.99, "RPBE": 2.42, "ωB97M-V on a cluster": 2.17}, {"member": "NH₃", "r²SCAN+rVV10": 1.53, "CCSD(T) on a cluster": 1.75, "HSE06-D3(BJ)": 1.71, "rev-vdW-DF2": 1.54, "RPBE": 1.76, "ωB97M-V on a cluster": 1.67}], "agreement": {"margin": 0.03, "all methods but CCSD(T) on a cluster and RPBE and ωB97M-V on a cluster": {"on_each_member's_sign": {"agree": 3, "disagree": 0}, "on_each_pair's_order": {"agree": 3, "disagree": 0}}, "all methods": {"on_each_member's_sign": {"agree": 3, "disagree": 0}, "on_each_pair's_order": {"agree": 2, "disagree": 0, "too_close_to_tell": 1}}, "HSE06-D3(BJ) against r²SCAN+rVV10": {"on_each_member's_sign": {"agree": 3, "disagree": 0}, "on_each_pair's_order": {"agree": 3, "disagree": 0}, "mean_difference": 0.203, "mean_absolute_difference_as_percent_of_the_mean_size": 10.8, "mean_absolute_difference_in_changes_between_members_as_percent_of_their_mean_size": 9.2}, "rev-vdW-DF2 against r²SCAN+rVV10": {"on_each_member's_sign": {"agree": 3, "disagree": 0}, "on_each_pair's_order": {"agree": 3, "disagree": 0}, "mean_difference": 0.0167, "mean_absolute_difference_as_percent_of_the_mean_size": 1.2, "mean_absolute_difference_in_changes_between_members_as_percent_of_their_mean_size": 9.2}, "CCSD(T) on a cluster against r²SCAN+rVV10": {"on_each_member's_sign": {"agree": 3, "disagree": 0}, "on_each_pair's_order": {"agree": 3, "disagree": 0}, "mean_difference": 0.33, "mean_absolute_difference_as_percent_of_the_mean_size": 17.5, "mean_absolute_difference_in_changes_between_members_as_percent_of_their_mean_size": 27.7}, "RPBE against r²SCAN+rVV10": {"on_each_member's_sign": {"agree": 3, "disagree": 0}, "on_each_pair's_order": {"agree": 2, "disagree": 0, "too_close_to_tell": 1}, "mean_difference": 0.313, "mean_absolute_difference_as_percent_of_the_mean_size": 16.6, "mean_absolute_difference_in_changes_between_members_as_percent_of_their_mean_size": 38.5}, "ωB97M-V on a cluster against r²SCAN+rVV10": {"on_each_member's_sign": {"agree": 3, "disagree": 0}, "on_each_pair's_order": {"agree": 3, "disagree": 0}, "mean_difference": 0.19, "mean_absolute_difference_as_percent_of_the_mean_size": 10.1, "mean_absolute_difference_in_changes_between_members_as_percent_of_their_mean_size": 13.8}}}, {"quantity": "the saddle's energy from the gas, in eV", "methods_and_checks": ["Plane-wave PAW DFT on slabs in VASP 6.6.1, with no zero-point terms. A learned potential proposed the structures, r²SCAN+rVV10 converged them, and any other method is a single point on those. Where 17 saddles from the same search were set against experiments, mostly for small molecules on silicon and metals, r²SCAN+rVV10's energy from the gas was off by 0.38 eV on average (70% of their mean size), and too low in 16. Against seven measured activation energies of eliminations from silanes, halodisilanes and germanes in the gas, r²SCAN+rVV10 with zero-point terms was off by 0.18 eV on average (8%), and missed our mark on the changes between like reactions (0.28 eV off, or about 100% of their mean size). On those molecules ωB97M-V (7%) and CCSD(T) (5%) met our marks. The highest step of one atom's removal didn't predict the measured activation energies of eight whole etches of Si and SiO₂, and missed our mark. Three of those, all by halogens or their atoms, had a stage for which no path to a stable product was found, and the other five were off by 0.8 eV on average (about 80%). These checks, and any counts of repeated searches, are from calculations in our DFT code, another code. The quickest 26 of 28 steps that were searched afresh in both codes had the same sort of outcome, though in one a search found only a part of the path. Their r²SCAN+rVV10 barriers and other energies differed by a mean 0.018 eV (under 2%), and by at most 0.05 eV but for two reaction energies (0.13 and 0.28 eV), whose searches probably found different products. The other 2 weren't compared. RPBE has no dispersion term, so can put a state that dispersion binds, as it does a large adsorbed molecule, far too high. The methods' agreement is therefore also counted without it. A value “on a cluster” is a hybrid's on the slab, corrected to the named method on a cluster that is cut from it, and so isn't independent of that hybrid's."], "members": [{"member": "HF", "r²SCAN+rVV10": 1.21, "CCSD(T) on a cluster": 1.82, "HSE06-D3(BJ)": 1.51, "rev-vdW-DF2": 1.27, "RPBE": 2.0, "ωB97M-V on a cluster": 1.56}, {"member": "H₂O", "r²SCAN+rVV10": 1.02, "CCSD(T) on a cluster": 1.55, "HSE06-D3(BJ)": 1.32, "rev-vdW-DF2": 1.12, "RPBE": 2.05, "ωB97M-V on a cluster": 1.36}, {"member": "NH₃", "r²SCAN+rVV10": 0.51, "CCSD(T) on a cluster": 0.94, "HSE06-D3(BJ)": 0.77, "rev-vdW-DF2": 0.6, "RPBE": 1.48, "ωB97M-V on a cluster": 0.8}], "agreement": {"margin": 0.03, "all methods but CCSD(T) on a cluster and RPBE and ωB97M-V on a cluster": {"on_each_member's_sign": {"agree": 3, "disagree": 0}, "on_each_pair's_order": {"agree": 3, "disagree": 0}}, "all methods": {"on_each_member's_sign": {"agree": 3, "disagree": 0}, "on_each_pair's_order": {"agree": 2, "disagree": 1}}, "HSE06-D3(BJ) against r²SCAN+rVV10": {"on_each_member's_sign": {"agree": 3, "disagree": 0}, "on_each_pair's_order": {"agree": 3, "disagree": 0}, "mean_difference": 0.287, "mean_absolute_difference_as_percent_of_the_mean_size": 31.4, "mean_absolute_difference_in_changes_between_members_as_percent_of_their_mean_size": 5.7}, "rev-vdW-DF2 against r²SCAN+rVV10": {"on_each_member's_sign": {"agree": 3, "disagree": 0}, "on_each_pair's_order": {"agree": 3, "disagree": 0}, "mean_difference": 0.0833, "mean_absolute_difference_as_percent_of_the_mean_size": 9.1, "mean_absolute_difference_in_changes_between_members_as_percent_of_their_mean_size": 5.7}, "CCSD(T) on a cluster against r²SCAN+rVV10": {"on_each_member's_sign": {"agree": 3, "disagree": 0}, "on_each_pair's_order": {"agree": 3, "disagree": 0}, "mean_difference": 0.523, "mean_absolute_difference_as_percent_of_the_mean_size": 57.3, "mean_absolute_difference_in_changes_between_members_as_percent_of_their_mean_size": 25.7}, "RPBE against r²SCAN+rVV10": {"on_each_member's_sign": {"agree": 3, "disagree": 0}, "on_each_pair's_order": {"agree": 2, "disagree": 1}, "mean_difference": 0.93, "mean_absolute_difference_as_percent_of_the_mean_size": 101.8, "mean_absolute_difference_in_changes_between_members_as_percent_of_their_mean_size": 34.3}, "ωB97M-V on a cluster against r²SCAN+rVV10": {"on_each_member's_sign": {"agree": 3, "disagree": 0}, "on_each_pair's_order": {"agree": 3, "disagree": 0}, "mean_difference": 0.327, "mean_absolute_difference_as_percent_of_the_mean_size": 35.8, "mean_absolute_difference_in_changes_between_members_as_percent_of_their_mean_size": 8.6}}}, {"quantity": "the adsorption energy, in eV", "methods_and_checks": ["Plane-wave PAW DFT on slabs in VASP 6.6.1, with no zero-point terms. A learned potential proposed the structures, r²SCAN+rVV10 converged them, and any other method is a single point on those. Where 17 saddles from the same search were set against experiments, mostly for small molecules on silicon and metals, r²SCAN+rVV10's energy from the gas was off by 0.38 eV on average (70% of their mean size), and too low in 16. Against seven measured activation energies of eliminations from silanes, halodisilanes and germanes in the gas, r²SCAN+rVV10 with zero-point terms was off by 0.18 eV on average (8%), and missed our mark on the changes between like reactions (0.28 eV off, or about 100% of their mean size). On those molecules ωB97M-V (7%) and CCSD(T) (5%) met our marks. The highest step of one atom's removal didn't predict the measured activation energies of eight whole etches of Si and SiO₂, and missed our mark. Three of those, all by halogens or their atoms, had a stage for which no path to a stable product was found, and the other five were off by 0.8 eV on average (about 80%). These checks, and any counts of repeated searches, are from calculations in our DFT code, another code. The quickest 26 of 28 steps that were searched afresh in both codes had the same sort of outcome, though in one a search found only a part of the path. Their r²SCAN+rVV10 barriers and other energies differed by a mean 0.018 eV (under 2%), and by at most 0.05 eV but for two reaction energies (0.13 and 0.28 eV), whose searches probably found different products. The other 2 weren't compared. RPBE has no dispersion term, so can put a state that dispersion binds, as it does a large adsorbed molecule, far too high. The methods' agreement is therefore also counted without it. A value “on a cluster” is a hybrid's on the slab, corrected to the named method on a cluster that is cut from it, and so isn't independent of that hybrid's."], "members": [{"member": "HF", "r²SCAN+rVV10": -0.97, "CCSD(T) on a cluster": -0.76, "HSE06-D3(BJ)": -0.86, "rev-vdW-DF2": -0.9, "RPBE": -0.41, "ωB97M-V on a cluster": -0.82}, {"member": "H₂O", "r²SCAN+rVV10": -0.92, "CCSD(T) on a cluster": -0.76, "HSE06-D3(BJ)": -0.85, "rev-vdW-DF2": -0.86, "RPBE": -0.37, "ωB97M-V on a cluster": -0.81}, {"member": "NH₃", "r²SCAN+rVV10": -1.02, "CCSD(T) on a cluster": -0.81, "HSE06-D3(BJ)": -0.94, "rev-vdW-DF2": -0.94, "RPBE": -0.27, "ωB97M-V on a cluster": -0.87}], "agreement": {"margin": 0.03, "all methods but CCSD(T) on a cluster and RPBE and ωB97M-V on a cluster": {"on_each_member's_sign": {"agree": 3, "disagree": 0}, "on_each_pair's_order": {"agree": 2, "disagree": 0, "too_close_to_tell": 1}}, "all methods": {"on_each_member's_sign": {"agree": 3, "disagree": 0}, "on_each_pair's_order": {"agree": 0, "disagree": 2, "too_close_to_tell": 1}}, "HSE06-D3(BJ) against r²SCAN+rVV10": {"on_each_member's_sign": {"agree": 3, "disagree": 0}, "on_each_pair's_order": {"agree": 2, "disagree": 0, "too_close_to_tell": 1}, "mean_difference": 0.0867, "mean_absolute_difference_as_percent_of_the_mean_size": 8.9, "mean_absolute_difference_in_changes_between_members_as_percent_of_their_mean_size": 40.0}, "rev-vdW-DF2 against r²SCAN+rVV10": {"on_each_member's_sign": {"agree": 3, "disagree": 0}, "on_each_pair's_order": {"agree": 3, "disagree": 0}, "mean_difference": 0.07, "mean_absolute_difference_as_percent_of_the_mean_size": 7.2, "mean_absolute_difference_in_changes_between_members_as_percent_of_their_mean_size": 20.0}, "CCSD(T) on a cluster against r²SCAN+rVV10": {"on_each_member's_sign": {"agree": 3, "disagree": 0}, "on_each_pair's_order": {"agree": 2, "disagree": 0, "too_close_to_tell": 1}, "mean_difference": 0.193, "mean_absolute_difference_as_percent_of_the_mean_size": 19.9, "mean_absolute_difference_in_changes_between_members_as_percent_of_their_mean_size": 50.0}, "RPBE against r²SCAN+rVV10": {"on_each_member's_sign": {"agree": 3, "disagree": 0}, "on_each_pair's_order": {"agree": 1, "disagree": 2}, "mean_difference": 0.62, "mean_absolute_difference_as_percent_of_the_mean_size": 63.9, "mean_absolute_difference_in_changes_between_members_as_percent_of_their_mean_size": 200.0}, "ωB97M-V on a cluster against r²SCAN+rVV10": {"on_each_member's_sign": {"agree": 3, "disagree": 0}, "on_each_pair's_order": {"agree": 2, "disagree": 0, "too_close_to_tell": 1}, "mean_difference": 0.137, "mean_absolute_difference_as_percent_of_the_mean_size": 14.1, "mean_absolute_difference_in_changes_between_members_as_percent_of_their_mean_size": 40.0}}}, {"quantity": "the reaction energy, in eV", "methods_and_checks": ["Plane-wave PAW DFT on slabs in VASP 6.6.1, with no zero-point terms. A learned potential proposed the structures, r²SCAN+rVV10 converged them, and any other method is a single point on those. Where 17 saddles from the same search were set against experiments, mostly for small molecules on silicon and metals, r²SCAN+rVV10's energy from the gas was off by 0.38 eV on average (70% of their mean size), and too low in 16. Against seven measured activation energies of eliminations from silanes, halodisilanes and germanes in the gas, r²SCAN+rVV10 with zero-point terms was off by 0.18 eV on average (8%), and missed our mark on the changes between like reactions (0.28 eV off, or about 100% of their mean size). On those molecules ωB97M-V (7%) and CCSD(T) (5%) met our marks. The highest step of one atom's removal didn't predict the measured activation energies of eight whole etches of Si and SiO₂, and missed our mark. Three of those, all by halogens or their atoms, had a stage for which no path to a stable product was found, and the other five were off by 0.8 eV on average (about 80%). These checks, and any counts of repeated searches, are from calculations in our DFT code, another code. The quickest 26 of 28 steps that were searched afresh in both codes had the same sort of outcome, though in one a search found only a part of the path. Their r²SCAN+rVV10 barriers and other energies differed by a mean 0.018 eV (under 2%), and by at most 0.05 eV but for two reaction energies (0.13 and 0.28 eV), whose searches probably found different products. The other 2 weren't compared. RPBE has no dispersion term, so can put a state that dispersion binds, as it does a large adsorbed molecule, far too high. The methods' agreement is therefore also counted without it. A value “on a cluster” is a hybrid's on the slab, corrected to the named method on a cluster that is cut from it, and so isn't independent of that hybrid's. A relay comes back unchanged, so it can't change this energy. Any differences here only show which forms of the surface and the product each case's search found."], "members": [{"member": "HF", "r²SCAN+rVV10": -1.66, "CCSD(T) on a cluster": -1.62, "HSE06-D3(BJ)": -1.5, "rev-vdW-DF2": -1.52, "RPBE": -1.65, "ωB97M-V on a cluster": -1.57}, {"member": "H₂O", "r²SCAN+rVV10": -1.66, "CCSD(T) on a cluster": -1.61, "HSE06-D3(BJ)": -1.5, "rev-vdW-DF2": -1.51, "RPBE": -1.64, "ωB97M-V on a cluster": -1.57}, {"member": "NH₃", "r²SCAN+rVV10": -1.66, "CCSD(T) on a cluster": -1.61, "HSE06-D3(BJ)": -1.5, "rev-vdW-DF2": -1.51, "RPBE": -1.65, "ωB97M-V on a cluster": -1.56}], "agreement": {"margin": 0.03, "all methods but CCSD(T) on a cluster and RPBE and ωB97M-V on a cluster": {"on_each_member's_sign": {"agree": 3, "disagree": 0}, "on_each_pair's_order": {"agree": 0, "disagree": 0, "too_close_to_tell": 3}}, "all methods": {"on_each_member's_sign": {"agree": 3, "disagree": 0}, "on_each_pair's_order": {"agree": 0, "disagree": 0, "too_close_to_tell": 3}}, "HSE06-D3(BJ) against r²SCAN+rVV10": {"on_each_member's_sign": {"agree": 3, "disagree": 0}, "on_each_pair's_order": {"agree": 0, "disagree": 0, "too_close_to_tell": 3}, "mean_difference": 0.16, "mean_absolute_difference_as_percent_of_the_mean_size": 9.6, "mean_absolute_difference_in_changes_between_members_as_percent_of_their_mean_size": null}, "rev-vdW-DF2 against r²SCAN+rVV10": {"on_each_member's_sign": {"agree": 3, "disagree": 0}, "on_each_pair's_order": {"agree": 0, "disagree": 0, "too_close_to_tell": 3}, "mean_difference": 0.147, "mean_absolute_difference_as_percent_of_the_mean_size": 8.8, "mean_absolute_difference_in_changes_between_members_as_percent_of_their_mean_size": null}, "CCSD(T) on a cluster against r²SCAN+rVV10": {"on_each_member's_sign": {"agree": 3, "disagree": 0}, "on_each_pair's_order": {"agree": 0, "disagree": 0, "too_close_to_tell": 3}, "mean_difference": 0.0467, "mean_absolute_difference_as_percent_of_the_mean_size": 2.8, "mean_absolute_difference_in_changes_between_members_as_percent_of_their_mean_size": null}, "RPBE against r²SCAN+rVV10": {"on_each_member's_sign": {"agree": 3, "disagree": 0}, "on_each_pair's_order": {"agree": 0, "disagree": 0, "too_close_to_tell": 3}, "mean_difference": 0.0133, "mean_absolute_difference_as_percent_of_the_mean_size": 0.8, "mean_absolute_difference_in_changes_between_members_as_percent_of_their_mean_size": null}, "ωB97M-V on a cluster against r²SCAN+rVV10": {"on_each_member's_sign": {"agree": 3, "disagree": 0}, "on_each_pair's_order": {"agree": 0, "disagree": 0, "too_close_to_tell": 3}, "mean_difference": 0.0933, "mean_absolute_difference_as_percent_of_the_mean_size": 5.6, "mean_absolute_difference_in_changes_between_members_as_percent_of_their_mean_size": null}}}]}